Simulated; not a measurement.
{"formula": "CoFeAlSe4", "space_group": "P4_122", "property": "Bader charges", "method": {"name": "r²SCAN, with Bader's analysis of the density", "program": "our DFT code", "known_error": "In our tests on over 100 crystals, our DFT code's and VASP's mean charges of an element differed by 0.01 e in the median, and by about 0.3 e at most, in perchlorates, where our DFT code's match a calculation with all the electrons."}, "notes": ["Sites are numbered by element in the order of the structure's list, and are given only where an element's atoms differ by 0.05 e or more.", "A Bader charge is not an oxidation state: in a salt it's usually smaller, and in an alloy it also counts how the atoms share the space.", "Our own script averages the atoms' charges, and gives any maximum of the density on a bond between two like atoms of a non-metal or metalloid to those atoms.", "The remaining notes are on the crystal's structure and ground state.", "r²SCAN's large moments can open a gap in a chalcogenide or pnictide of Fe, Co or Ni that is really a metal, as FeSe is, though a real gap may also be over twice as wide.", "r²SCAN can choose the wrong magnetic order, or give one to a crystal that really has none."], "values": {"mean_charges_e": {"Co": 0.64, "Fe": 0.95, "Al": 2.22, "Se": -0.95}, "charges_of_unlike_sites_e": {"Se1": -0.8, "Se2": -1.1}, "mean_basin_volumes_Å3": {"Co": 10.5, "Fe": 14.6, "Al": 5.5, "Se": 26.7}}, "structure": {"cell": {"a": 7.327, "c": 10.24}, "sites": [["Co", "4a", 0, 0.2436, 0], ["Fe", "4c", 0.2497, 0.2497, 0.375], ["Al", "4b", 0.5, 0.2419, 0], ["Se", "8d", 0.0178, 0.2363, 0.7647], ["Se", "8d", 0.2391, 0.4728, 0.997]], "relaxed_in": "r²SCAN", "starting_structure": "a calculated one from the Open Quantum Materials Database"}, "ground_state": {"method": "r²SCAN", "program": "our DFT code", "energy_above_hull_meV_per_atom": 49, "magnetic_order": "antiferromagnetic"}, "run_times": {"this_property": ["Our DFT code, r²SCAN single point with Bader charges (56 atoms, 96 k-points, spin-polarised): 18 min on 16 vCPUs (AMD EPYC)."]}}